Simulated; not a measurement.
{"formula": "NaAgSnI4", "space_group": "Imma", "property": "Mössbauer parameters", "of": {"nucleus": "119Sn"}, "method": {"name": "r²SCAN+rVV10", "program": "dft", "known_error": "In our tests its isomer shifts missed 27 measured ones by 0.12 mm/s on average, and its splittings were typically a quarter off, and too large for tin(II)."}, "notes": ["The parameters are for atoms at rest. Velocities are for the γ ray of 23.87 keV. The splitting has the sign of eQVzz, for the excited level's tabulated quadrupole moment Q of −132 mb (Stone, IAEA, INDC(NDS)-0833, 2021).", "The isomer shift is against CaSnO₃ or SnO₂, from the density at the nucleus by a straight line that is fitted to the measured shifts of 27 sites. How well it ranks similar crystals hasn't been tested.", "Spin–orbit coupling is left out, which can move the gradients at and beside Sn and I. In our tests it moved some heavy elements' by next to nothing, and Bi's in Bi₂Se₃ by over half.", "The remaining notes are on the crystal's structure and ground state.", "r²SCAN+rVV10 puts Cu's and Ag's filled d levels too high, so such a compound's gap is typically 1 to 2 eV too narrow, and can close."], "values": {"sites": {"Sn": {"isomer_shift_mm_per_s": 4.06, "quadrupole_splitting_mm_per_s": 0.26, "Vzz_1e21_V_per_m2": -3.08, "asymmetry": 0.35, "Vzz_axis": "towards a neighbouring I"}}}, "structure": {"cell": {"a": 8.96, "b": 9.116, "c": 12.831}, "sites": [["Na", "4c", 0.25, 0.25, 0.25], ["Ag", "4e", 0, 0.25, 0.6403], ["Sn", "4a", 0, 0, 0], ["I", "8h", 0, 0.0106, 0.246], ["I", "8i", 0.2505, 0.25, 1.0004]], "relaxed_in": "r²SCAN+rVV10", "starting_structure": "a calculated one from the Alexandria database"}, "ground_state": {"method": "r²SCAN+rVV10", "program": "dft", "energy_above_hull_meV_per_atom": 26, "magnetic_order": "none"}, "notes_on_the_results": {"notes": ["By Löwdin's projections, Sn's valence shell holds 1.97 s and 1.66 p electrons, of which the p orbital along the axis of Vzz holds 0.57 electrons, and the two across it 0.54 each on average. These counts move charge from anions to cations, so they compare only between sites with like neighbours, and to about 0.03 electron. In our tests an imbalance of under 0.2 electron followed the gradient poorly. In a few test crystals an s electron was worth about +3.6 mm/s of shift, and a p electron −0.4."]}, "run_times": {"this_property": ["r²SCAN+rVV10 single point with electric field gradients (14 atoms, 72 k-points): 53 s on 4 vCPUs (Intel Xeon).", "r²SCAN+rVV10 single point (14 atoms, 72 k-points): 72 s on 4 vCPUs (Intel Xeon).", "Together these used 8.3 vCPU-minutes."]}}